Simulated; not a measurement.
{"formula": "Ba2AlH7", "space_group": "C2/c", "property": "band gap", "method": {"name": "HSE06, without phonons or spin–orbit coupling, but for the values that name the coupling", "program": "dft", "known_error": "In our tests on 150 semiconductors to which it gave 1 to 4 eV, HSE06 missed the measured gap by 0.3 eV on average, and was up to about 1 eV too narrow in ionic ones."}, "notes": ["HSE06's band edges were sought on its k-mesh, at points where the ground state's bands lie at or near their edges, and where its own levels pointed to a narrower gap. So a place that symmetry doesn't fix is usually taken from those bands, and is only rough.", "Coordinates of k are in the reciprocal axes of the conventional cell."], "structure": {"cell": {"a": 14.207, "b": 10.218, "c": 8.542, "beta": 114.83}, "sites": [["Ba", "8f", 0.0935, 0.1646, 0.0181], ["Ba", "8f", 0.1435, 0.4247, 0.4779], ["Al", "8f", 0.1759, 0.1441, 0.7006], ["H", "8f", 0.0572, 0.3965, 0.1252], ["H", "8f", 0.082, 0.0437, 0.717], ["H", "8f", 0.1008, 0.1518, 0.478], ["H", "8f", 0.1019, 0.2791, 0.7213], ["H", "8f", 0.2347, 0.2534, 0.3261], ["H", "8f", 0.2414, 0.0049, 0.6845], ["H", "8f", 0.2512, 0.3558, 0.0787]], "relaxed_in": "r²SCAN", "starting_structure": "a measured one, of the deuterated compound, from the Crystallography Open Database"}, "values": {"band_gap_eV": 4.0, "gap_type": "indirect", "valence_top_at": "near k = (0.17, 0, −0.48)", "conduction_bottom_at": "near k = (0, 0.38, 0)", "least_direct_gap_eV": 4.17, "least_direct_gap_at": "Γ", "band_gap_with_spin_orbit_eV": 4.0}, "ground_state": {"method": "r²SCAN", "program": "dft", "energy_above_hull_meV_per_atom": 0, "band_gap_eV": 3.47, "magnetic_order": "none"}, "notes_on_the_results": {"notes": ["Spin–orbit coupling doesn't change the gap in r²SCAN on this structure, and so is taken not to change HSE06's."]}, "run_times": {"this_property": ["HSE06 single point with band energies (40 atoms, 12 k-points, bands at 5 k-points): 31 s on 16 vCPUs (AMD EPYC).", "r²SCAN+SOC single point with band energies (40 atoms, 24 k-points, with a search for the band edges over many further k-points): 30 s on 16 vCPUs (AMD EPYC).", "Together these used 16 vCPU-minutes.", "Of these, the runs added for a study of the band edges with spin–orbit coupling (methods run: r²SCAN+SOC) used 8.0 vCPU-minutes.", "A calculation may also rest on runs that weren't added for it."]}}